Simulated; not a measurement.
{"material": "amorphous Sn₄₇Zn₄₀In₁₃ oxide", "nominal_atomic_percent": {"In": 5.13, "O": 60.55, "Sn": 18.54, "Zn": 15.78}, "how_its_cells_were_made": "The learned potential PET-MAD-S 1.6 cooled 6 melts of about 100 atoms (starting temperature 3100 to 3800 K) at 69 to 650 K/ps, with its pressure corrected to DFT's, to 45% of their starting temperature, and then to 300 K in a few ps. VASP, in r²SCAN+rVV10 without spin, then relaxed each glass's atoms and volume at 0 K. Springs kept the hot anions from pairing. So fast a quench leaves more disorder than a real glass has, and the composition may really crystallise or unmix.", "cell": "Number 1 of 6. One cell's values scatter about the glass's.", "atoms_in_the_cell": {"In": 6, "O": 63, "Sn": 19, "Zn": 16}, "structure": {"method": "A learned potential's quench, last relaxed in r²SCAN+rVV10 by our DFT code.", "cubic_cell_side_angstrom": 10.948, "positions_angstrom": {"In": [[10.13, 1.33, 2.45], [3.77, 5.77, 8.26], [2.54, 0.11, 4.61], [2.43, 1.42, 0.54], [1.48, 3.67, 9.29], [5.32, 10.54, 9.63]], "O": [[4.44, 1.23, 10.83], [1.09, 2.17, 1.96], [6.79, 9.23, 8.71], [0.25, 0.65, 4.38], [4.63, 7.72, 8.03], [3.38, 1.58, 3.46], [0.3, 9.99, 8.59], [3.97, 4.0, 2.13], [3.02, 7.16, 5.69], [5.96, 0.77, 7.96], [8.78, 0.07, 8.78], [1.52, 9.88, 6.28], [9.72, 4.12, 6.26], [1.12, 3.36, 4.87], [2.56, 9.27, 3.42], [8.62, 8.9, 0.47], [2.0, 7.77, 8.41], [7.09, 8.69, 6.19], [10.8, 6.09, 7.52], [6.88, 0.1, 0.24], [2.2, 4.61, 7.67], [9.78, 7.89, 9.4], [5.97, 5.4, 4.07], [1.45, 4.91, 2.37], [3.21, 10.26, 8.53], [0.15, 1.63, 7.17], [8.25, 0.3, 2.84], [0.3, 6.74, 4.29], [2.89, 3.45, 10.81], [0.67, 8.94, 0.08], [4.09, 5.84, 10.36], [8.67, 6.19, 4.06], [6.42, 0.08, 5.31], [5.43, 10.52, 2.41], [10.21, 0.48, 0.45], [8.66, 1.0, 6.18], [7.88, 3.32, 8.18], [6.38, 2.33, 2.99], [7.96, 8.41, 3.12], [10.09, 6.64, 1.25], [5.59, 5.69, 6.88], [4.14, 10.03, 5.79], [6.82, 6.71, 9.58], [10.62, 9.3, 3.1], [3.61, 4.21, 4.8], [1.51, 1.5, 9.56], [9.56, 3.2, 1.21], [1.14, 5.38, 10.67], [2.9, 1.47, 6.5], [7.48, 5.88, 1.37], [9.16, 2.56, 3.97], [6.12, 2.7, 5.59], [4.28, 9.0, 10.74], [10.02, 8.34, 6.14], [6.36, 3.06, 0.29], [9.02, 5.19, 10.19], [2.98, 7.17, 1.88], [4.7, 3.67, 8.35], [10.37, 3.25, 9.08], [8.21, 6.14, 7.15], [2.62, 10.39, 1.07], [5.09, 7.96, 3.69], [6.05, 8.07, 1.33]], "Sn": [[7.3, 9.77, 1.76], [10.49, 2.35, 5.44], [9.3, 4.79, 8.27], [6.66, 7.41, 7.68], [9.83, 7.5, 3.03], [9.89, 9.91, 10.13], [9.82, 6.12, 5.69], [1.64, 0.45, 7.82], [4.09, 8.97, 1.97], [7.5, 1.48, 4.44], [2.35, 3.31, 3.28], [8.39, 6.96, 10.83], [2.91, 5.29, 0.96], [6.27, 3.81, 7.18], [3.2, 8.73, 6.98], [6.68, 6.81, 2.98], [5.82, 1.43, 1.33], [0.12, 8.09, 7.81], [7.43, 10.51, 7.22]], "Zn": [[4.82, 0.96, 6.4], [9.28, 1.76, 8.03], [5.27, 7.35, 10.55], [10.75, 9.79, 5.04], [0.49, 7.11, 10.75], [5.21, 3.66, 3.74], [10.8, 4.67, 1.32], [10.11, 2.19, 10.61], [4.78, 3.27, 10.19], [5.72, 9.3, 4.84], [4.46, 6.04, 5.09], [7.88, 4.07, 0.72], [2.42, 9.3, 10.13], [2.61, 3.41, 6.24], [2.16, 7.35, 3.91], [1.12, 9.6, 1.94]]}}, "density": {"method": "The volume that VASP's r²SCAN+rVV10 gave after the learned potential's quench.", "known_error": "It was 4% from the measured density (root mean square) in 45 oxide glasses and dense films.", "g_per_cm3": 6.33}, "thermal_conductivity": {"method": "Calculated by the harmonic theory of Allen and Feldman, in r²SCAN+rVV10 without spin, by our plane-wave PAW DFT code. That relaxed the cell's atoms again at its volume, to 0.003 eV/Å, and found its force constants by perturbation theory, at 500 eV and Γ. They were interpolated to 4×4×4 wavevectors, with the long-ranged forces of the Born charges. A mode's diffusivity sums its couplings to the others by the heat flux, and we gave that sum's delta function a Gaussian's standard deviation of 0.99 meV, which is four spacings of the lower half of the modes. The modes have Bose–Einstein statistics, and the structure is frozen at every temperature. Anharmonicity, the long free paths of sound waves, any electrons' heat and a film's interfaces are left out.", "known_error": "It usually reads low, and it failed its check on films. For about 55 bulk oxide glasses at room temperature, it gave a median 0.8 of the measured value, and 0.65 to 1.1 for eight in ten. About a quarter of those were measured as diffusivities, which we multiplied by our own heat capacities. For 19 oxide and nitride films the median was 0.8 too, but that range was 0.5 to 1.6, and it predicted the changes between one laboratory's films no better than assuming none. In–Zn and In–Ga–Zn oxides read 0.45 to 0.75, and no oxide of Hf or Zr could be checked. Other temperatures are nearly unchecked, and the cold values can be much lower still, as Si₃N₄'s was at 100 K.", "at_300_k_w_per_m_k": 0.776, "along_x_y_and_z_at_300_k_w_per_m_k": [0.776, 0.776, 0.778], "by_temperature_w_per_m_k": {"100 K": 0.432, "150 K": 0.568, "200 K": 0.664, "250 K": 0.73, "300 K": 0.776, "400 K": 0.833, "500 K": 0.863, "600 K": 0.882}}, "dielectric_response": {"method": "Perturbation theory in r²SCAN+rVV10 by our DFT code, on a shifted 2×2×2 mesh, with the ions' part from the harmonic modes at Γ. One soft mode can dominate that part in a cell.", "known_error": "These weren't themselves checked against measurements. In 356 oxide cells both constants were a median 2% above those of a method in VASP, whose static constant erred by about 25% against measured oxides. That one was 1.6 to 1.8 times too high for five of nine films with much La or Zr, and only 0.4 to 0.6 of the four highest measured constants, those of Nb₂O₅, SrTa₂O₆, LaLuO₃ and a bismuth borate.", "electronic_dielectric_constant": 4.32, "static_dielectric_constant": 14.6, "mean_born_charges_e": {"In": 3.33, "O": -2.07, "Sn": 4.0, "Zn": 2.15}}, "notes_on_the_results": {"remarks": ["2 of the 6 melts showed Bragg peaks at first, and ended amorphous only when cooled again, faster."]}, "run_times": ["r²SCAN+rVV10 relaxation, perturbation theory with a field and Allen–Feldman sums in our DFT code (104 atoms): 801 s on 16 vCPUs (AMD EPYC)."]}